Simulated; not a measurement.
{"formula": "ZnTa2O6", "space_group": "P321", "property": "relaxed structure and formation energy", "method": {"name": "r²SCAN", "program": "dft", "known_error": "On oxides and halides in our tests, it missed measured formation enthalpies by 0.07 eV per atom and volumes by 1% on average. Its competing phases and elements may have used one too. Put on one zero, their energies agreed within 0.13 meV per atom in nine of ten, but about one magnetic run in fifty ended in another state."}, "notes": ["A learned potential took the relaxation's first steps, and DFT finished it. No distortion of lower symmetry was looked for, except any that an order of spins or orbitals brings, so the crystal may be unstable against one.", "The values with spin–orbit coupling rest on a further run, with no atom moved. All the others leave it out.", "The hull is built from a list of measured and predicted phases of these elements, in the same method. Most of those were relaxed by a learned potential and then loosely by DFT, which in a few left the potential's cell as it was.", "In our tests the cohesive energies of 22 transition metals missed by 0.4 eV per atom on average, and a compound carries its elements' errors in proportion.", "A label such as Zn1 counts that element's sites, in the structure's order.", "The formation energy is relative to hcp Zn, bcc Ta and O₂ molecules.", "In a wide-gap oxide of Ti, V, Nb, Ta, Mo or W, the gap in r²SCAN is typically 0 to 15% below the measured edge of absorption, by our tests."], "values": {"formation_energy_eV_per_atom": -2.777, "energy_above_hull_meV_per_atom": 17, "cohesive_energy_eV_per_atom": 6.6, "band_gap_eV": 3.64, "gap_is_direct": false, "least_direct_gap_eV": 3.8, "density_g_per_cm3": 8.69, "volume_Å3_per_atom": 11.1, "magnetic_order": "none", "formation_energy_with_spin_orbit_eV_per_atom": -2.773, "band_gap_with_spin_orbit_eV": 3.6, "least_direct_gap_with_spin_orbit_eV": 3.76, "dimensions_of_bonding": 3, "is_polar": false, "nearest_neighbours_Å": {"Ta–O": 1.89, "Zn–O": 2.06}, "neighbours": {"Zn1": "6 O at 2.06 Å [ZnO₆ octahedron, angles 83 to 95°]", "Zn2": "6 O (3 at 2.08 and 3 at 2.10 Å) [ZnO₆ octahedron, angles 85 to 96°]", "Ta1 and Ta2": "6 O at 1.89 to 2.12 Å [TaO₆ octahedron, uneven bonds, angles 78 to 106°]", "O1 and O3": "2 Ta at 1.90 to 2.11 Å and 1 Zn at 2.08 to 2.10 Å", "O2": "2 Ta at 1.89 and 2.12 Å and 1 Zn at 2.06 Å"}, "shortest_distances_of_other_pairs_Å": {"Zn–Ta": 3.04, "Ta–Ta": 3.7}, "lowest_mixture_of_other_formulas": [{"formula": "Ta2O5", "space_group": "C2/c", "share_of_atoms": 0.518, "formation_energy_eV_per_atom": -3.09, "structure_is_by_analogy": true}, {"formula": "Zn3Ta2O8", "space_group": "C2/c", "share_of_atoms": 0.481, "formation_energy_eV_per_atom": -2.438, "structure_is_from": "the Materials Project"}], "energy_above_that_mixture_meV_per_atom": 0}, "measured": ["Measured on ZnTa2O6 (Pbcn): band gap 4.36 eV.", "Measured on Ta2ZnO6 (Pbcn): volume 11.32 Å³/atom (diffraction)."], "structure": {"cell": {"a": 8.702, "c": 4.572}, "sites": [["Zn", "1a", 0, 0, 0], ["Zn", "2d", "1/3", "2/3", 0.4902], ["Ta", "3e", 0.6371, 0, 0], ["Ta", "3f", 0.3027, 0, 0.5], ["O", "6g", 0.0995, 0.541, 0.7392], ["O", "6g", 0.111, 0.8786, 0.7624], ["O", "6g", 0.2105, 0.7805, 0.2557]], "relaxed_in": "r²SCAN", "before_relaxation": {"source": "a calculated one from the Alexandria database", "space_group": "P321", "cell": {"a": 8.805, "c": 4.617}, "sites": [["Zn", "1a", 0, 0, 0], ["Zn", "2d", "1/3", "2/3", 0.4904], ["Ta", "3e", 0.6386, 0, 0], ["Ta", "3f", 0.3043, 0, 0.5], ["O", "6g", 0.098, 0.541, 0.7398], ["O", "6g", 0.1125, 0.8787, 0.7623], ["O", "6g", 0.2099, 0.7812, 0.2559]]}}, "notes_on_the_results": {"notes": ["Through its 6 O, each Zn shares edges with 3 Ta, and corners with 6 Ta. Through its 6 O, Ta1 shares an edge with 1 Zn, and corners with 4 Zn and 6 Ta (Ta–O–Ta 135 to 137°). Through its 6 O, Ta2 shares edges with 2 Zn, and corners with 2 Zn and 6 Ta (Ta–O–Ta 135 to 137°).", "The crystal lies 17 meV per atom above another structure of this formula, a measured one (COD 2002311) in space group Pbcn. That structure has a formation energy of −2.794 eV per atom and 11.3 Å³ per atom, and is listed with 36 atoms in its primitive cell. On its own mesh of k-points, that structure's gap is 3.6 eV in r²SCAN.", "No moments survive from a start with parallel spins.", "The band gap is indirect, from a point near k = (0, 0, 0.24) to K. The least direct gap lies at a point near k = (0.39, 0.22, 0). Here k is in the reciprocal axes of the conventional cell."]}, "run_times": {"relaxation_and_ground_state": ["The learned potential PET-MAD, first guess at the structure, which DFT may not use (27 atoms): 11 s on 4 vCPUs (Intel Xeon).", "r²SCAN single point, 2 runs (27 atoms, 36 k-points): 21 s and 31 s (spin-polarised) on 4 vCPUs (AMD EPYC).", "r²SCAN single point (27 atoms, 180 k-points): 15 s on 16 vCPUs (AMD EPYC).", "r²SCAN relaxation (27 atoms, 36 k-points, 5 steps): 11 s on 16 vCPUs (AMD EPYC).", "r²SCAN single point with band energies, 2 runs (27 atoms, 36 k-points): 18 s (bands at 32 k-points) and 19 s (bands at 56 k-points) on 16 vCPUs (AMD EPYC).", "r²SCAN single point with band energies (27 atoms, 36 k-points, bands at 12 k-points): 25 s on 4 vCPUs (AMD EPYC).", "r²SCAN+SOC single point with band energies (27 atoms, 36 k-points, bands at 12 k-points): 34 s on 16 vCPUs (AMD EPYC).", "Together these used 32 vCPU-minutes."]}}